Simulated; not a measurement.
{"formula": "Li5H4F", "space_group": "R-3m", "property": "band gap", "method": {"name": "HSE06, without phonons or spin–orbit coupling, but for the values that name the coupling", "program": "dft"}, "notes": ["Coordinates of k are in the reciprocal axes of the conventional cell."], "values": {"band_gap_eV": 4.71, "gap_type": "direct", "valence_top_at": "zone-boundary point k = (0.5, 0, 0.5)", "conduction_bottom_at": "zone-boundary point k = (0.5, 0, 0.5)", "least_direct_gap_eV": 4.71, "band_gap_with_spin_orbit_eV": 4.71}, "structure": {"cell": {"a": 2.828, "c": 34.766}, "sites": [["Li", "3a", 0, 0, 0], ["Li", "6c", 0, 0, 0.1997], ["Li", "6c", 0, 0, 0.3998], ["H", "6c", 0, 0, 0.0997], ["H", "6c", 0, 0, 0.3001], ["F", "3b", 0, 0, 0.5]], "relaxed_in": "r²SCAN", "starting_structure": "a calculated one from the Alexandria database"}, "ground_state": {"method": "r²SCAN", "program": "dft", "energy_above_hull_meV_per_atom": 7, "band_gap_eV": 4.31, "magnetic_order": "none"}, "notes_on_the_results": {"notes": ["Spin–orbit coupling doesn't change the gap in r²SCAN on this structure, and so is taken not to change HSE06's."], "on_the_method": {"known_error": "In our tests on ten ionic halides to which it gave 4 to 6 eV, HSE06 was 1.1 to 2.6 eV narrower than the measured band gap."}}, "run_times": {"this_property": ["HSE06 single point with band energies (10 atoms, 100 k-points, bands at 1 k-point): 8 s on 16 vCPUs (Intel Xeon).", "r²SCAN+SOC single point with band energies (10 atoms, 128 k-points, with a search for the band edges over many further k-points): 5 s on 16 vCPUs (Intel Xeon).", "Together these used 3.5 vCPU-minutes.", "Of these, the runs added for a study of the band edges with spin–orbit coupling (methods run: r²SCAN+SOC) used 80 vCPU-seconds.", "A calculation may also rest on runs that weren't added for it."]}}